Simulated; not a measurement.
{"material": "P4/mmm FePt(001) on Pm-3n Nb₃Sn(100)", "family": "joints between two conductors", "design": {"substrate": "Nb3Sn", "film": "FePt", "fit": 1}, "method": "One abrupt interface between two stoichiometric slabs in vacuum, at 0 K, with the film strained to the substrate. Indices are on the axes of each space group's standard setting. Each crystal was relaxed beforehand in r²SCAN+rVV10 in VASP. The learned potential PET-MAD ranked its faces and endings, and with D3 chose the arrangement, and but for magnetic metals and some other magnets set the film's thinning and inner displacements and each slab's far face, which DFT holds as they are. r²SCAN+rVV10 in our DFT code (PAW, 480 eV, dipole correction) relaxed up to 6 Å on each side of the interface, and the same atoms of each slab alone, for up to three pairs of endings. The values are those of the pair with the highest work of separation less the cost of its two cuts, which is the potential's less what the bare slabs gain in DFT.", "check_against_measurements": {"summary": "The works were compared with published values for 30 pairs. The 6 pairs of solid elements, whose values rest on estimated surface energies, were 0.27 J/m² off (root mean square), but the 24 of a metal on a carbide, nitride or boride, mostly measured as liquid drops and then raised by 28% (the median by which the solid metals' calculated surface energies exceed their liquids' measured surface tensions), were 1.3 J/m² too high on average, and their differences hardly beat predicting none (1.15 against 1.26 J/m²). The work functions of 41 faces, nearly all of elements, were 0.31 eV off, and 0.11 eV too low on average. Works between other compounds, and the distance, are unchecked. About a fifth of the library was added after this comparison: most of its magnets, ordered alloys and semimetals, every crystal of over 24 atoms, and those with Pr, Nd or a noble gas.", "properties": {"work of separation": {"bar": "missed, with an error in a change of 1.18 J/m², against a bar of 0.45 and 1.44 for predicting no change", "least_change_taken_as_resolved": "1.45 J/m²"}, "contact potential": {"bar": "missed, with an error in a change of 0.41 eV, against a bar of 0.30 and 0.82 for predicting no change", "least_change_taken_as_resolved": "0.45 eV"}}}, "warnings": ["Nothing tests how far the two crystals would react in time, or whether this interface could be grown. Other faces, endings or oxygen contents can give very different values."], "substrate": {"formula": "Nb3Sn", "space_group": "Pm-3n", "lattice_lengths_A": [5.291, 5.291, 5.291], "face": "(100)", "cells_in_the_ending": 1, "outer_planes_before_relaxing": "Nb₂Sn, Nb at 1.3 Å, Nb₂Sn at 2.6 Å", "on_the_relaxed_bare_face": "each element's outermost atom lies at a depth of 0.0 Å for Sn and 0.3 Å for Nb", "bare_work_function_eV": 4.14}, "film": {"formula": "FePt", "space_group": "P4/mmm", "lattice_lengths_A": [2.727, 2.727, 3.709], "face": "(001)", "cells_in_the_ending": 1, "outer_planes_before_relaxing": "Pt, Fe at 1.9 Å", "on_the_relaxed_bare_face": "each element's outermost atom lies at a depth of 0.0 Å for Pt and 1.8 Å for Fe", "note": "The lattice lengths are the unstrained crystal's, and the bare levels the strained film's.", "bare_work_function_eV": 5.16}, "fit": "4 cells of FePt(001) on 1 of Nb₃Sn(100), with [010] along [010], in 28.0 Å² and 52 atoms; the film is strained by −3.0% and −3.0% in the plane and +3.3% along its normal", "values": {"work_of_separation_J_per_m2": 4.28, "shortest_distance_across_A": 2.68, "contact_potential_eV": 1.01}, "standard_errors": {}, "definitions": {"work_of_separation_J_per_m2": "The energy to part the interface into two relaxed slabs, with the film still strained.", "shortest_distance_across_A": "The shortest distance between an atom of the substrate and one of the film.", "contact_potential_eV": "The film's work function less the substrate's, on the bare faces that join."}, "search": ["the learned potential PET-MAD, with D3's dispersion, relaxed 32 placings of 4 pairs of endings, and has a work of separation of 4.55 J/m² for this one", "Nb₃Sn ends, before relaxing and in one cell of its face, in Nb₂Sn, Nb at 1.3 Å, Nb₂Sn at 2.6 Å", "FePt ends, before relaxing and in one cell of its face, in Pt, Fe at 1.9 Å", "the potential has no spin, and was given Cr in place of Fe", "in the search, ferromagnetic FePt kept its bulk's structure throughout"], "other_endings": ["in the same DFT with FePt ending in Fe, Pt at 1.9 Å, which ranks 0.29 J/m² behind: contact potential +0.48 eV and work of separation 4.06 J/m², with a bare work function of 4.62 eV for FePt and Fe–Sn nearest across (its joined cell's furthest atom, of Nb, moved 0.18 Å)", "in the same DFT with Nb₃Sn ending in Nb, Nb₂Sn at 1.3 Å, Nb at 2.6 Å and FePt ending in Fe, Pt at 1.9 Å, which ranks 0.32 J/m² behind: contact potential +0.92 eV and work of separation 4.03 J/m², with a bare work function of 3.70 eV for Nb₃Sn, a bare work function of 4.62 eV for FePt and Fe–Nb nearest across (its joined cell's furthest atom, of Nb, moved 0.29 Å)"], "bonding": "shortest distance across 2.68 Å (Pt–Sn, the film's atom first); contacts within 1.17 times their covalent radii and 0.7 Å of both atoms' shortest: Pt–Sn 7.1 per nm² at 2.68 Å, Pt–Nb 35.7 per nm² at 2.77–3.40 Å", "structure": {"cell_A": [[5.291, 0.0, 0.0], [0.0, 5.291, 0.0], [0.0, 0.0, 40.32]], "symbols": "Nb Nb Nb Sn Nb Nb Nb Sn Nb Nb Nb Sn Nb Nb Nb Sn Nb Nb Nb Sn Fe Pt Fe Pt Fe Pt Fe Pt Fe Pt Fe Pt Fe Pt Fe Pt Fe Pt Fe Pt Fe Pt Fe Pt Fe Pt Fe Pt Fe Pt Fe Pt", "substrate_atoms": 20, "positions_from_the_learned_potential_A": [[5.27, 2.64, 6.54], [2.64, 1.39, 7.81], [2.64, 3.89, 7.8], [5.29, 5.28, 7.53], [0.0, 2.64, 8.98], [1.32, 5.29, 10.3], [3.97, 5.29, 10.3], [2.65, 2.64, 10.42], [0.0, 2.65, 11.67], [2.65, 1.32, 12.99], [2.65, 3.97, 12.99], [0.0, 0.0, 12.99], [0.0, 2.65, 14.35], [1.34, 5.29, 15.59], [3.96, 0.0, 15.6], [2.65, 2.65, 15.62], [0.0, 2.65, 17.08], [2.65, 1.35, 18.24], [2.65, 3.96, 18.24], [0.0, 0.01, 18.08], [2.65, 3.97, 33.78], [3.97, 2.65, 31.86], [2.65, 3.97, 29.95], [3.97, 2.65, 28.03], [2.65, 3.97, 26.12], [3.97, 2.65, 24.2], [2.65, 3.97, 22.29], [3.97, 2.65, 20.37], [0.0, 3.97, 33.78], [1.33, 2.65, 31.86], [0.0, 3.97, 29.95], [1.33, 2.65, 28.03], [0.0, 3.97, 26.12], [1.33, 2.65, 24.2], [0.0, 3.97, 22.29], [1.33, 2.65, 20.37], [2.65, 1.32, 33.78], [3.97, 0.0, 31.86], [2.65, 1.32, 29.95], [3.97, 0.0, 28.03], [2.65, 1.32, 26.12], [3.97, 0.0, 24.2], [2.65, 1.32, 22.29], [3.97, 0.0, 20.37], [0.0, 1.32, 33.78], [1.33, 0.0, 31.86], [0.0, 1.32, 29.95], [1.33, 0.0, 28.03], [0.0, 1.32, 26.12], [1.33, 0.0, 24.2], [0.0, 1.32, 22.29], [1.33, 0.0, 20.37]], "relaxed_positions_A": [[5.27, 2.64, 6.54], [2.64, 1.39, 7.81], [2.64, 3.89, 7.8], [5.29, 5.28, 7.53], [0.0, 2.64, 8.98], [1.32, 5.29, 10.3], [3.97, 5.29, 10.3], [2.65, 2.64, 10.42], [0.0, 2.65, 11.67], [2.65, 1.32, 12.99], [2.65, 3.97, 12.99], [0.0, 0.0, 12.99], [0.0, 2.65, 14.34], [1.33, 5.29, 15.62], [3.96, 0.0, 15.62], [2.65, 2.65, 15.62], [0.0, 2.65, 17.11], [2.65, 1.34, 18.22], [2.65, 3.96, 18.22], [0.0, 0.0, 18.13], [2.65, 3.97, 33.77], [3.97, 2.65, 31.85], [2.65, 3.97, 29.93], [3.97, 2.65, 28.02], [2.65, 3.97, 26.1], [3.97, 2.65, 24.2], [2.65, 3.93, 22.25], [4.0, 2.65, 20.26], [0.0, 3.97, 33.77], [1.32, 2.65, 31.85], [0.0, 3.97, 29.93], [1.32, 2.65, 28.02], [0.0, 3.97, 26.1], [1.33, 2.65, 24.2], [0.0, 3.94, 22.29], [1.29, 2.65, 20.25], [2.65, 1.32, 33.77], [3.97, 0.0, 31.85], [2.65, 1.32, 29.93], [3.97, 0.0, 28.02], [2.65, 1.32, 26.1], [3.97, 0.0, 24.18], [2.65, 1.36, 22.25], [3.96, 0.0, 20.45], [0.0, 1.32, 33.77], [1.32, 0.0, 31.85], [0.0, 1.32, 29.93], [1.32, 0.0, 28.02], [0.0, 1.32, 26.1], [1.33, 0.0, 24.18], [0.0, 1.35, 22.29], [1.33, 0.0, 20.45]], "largest_force_eV_per_A": 0.023}, "run_times": ["structure search with the learned potential PET-MAD and D3 (52 atoms): 119 s on 16 vCPUs (AMD EPYC).", "r²SCAN+rVV10 relaxation of a slab in our DFT code, 7 runs (20 to 52 atoms): 45 to 3,494 s each on 16 vCPUs (AMD EPYC, Intel Xeon).", "r²SCAN+rVV10 single point of a slab in our DFT code, 7 runs (20 to 52 atoms): 20 to 1,070 s each on 16 vCPUs (AMD EPYC, Intel Xeon)."]}